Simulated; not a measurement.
{"step": "RhCp(CO)2* → Rh(cyclo[CCHCHCHCH])(CO)2* + H*", "covered_by": "(Cp)*, 3 in the cell, or 1.7 a nm²", "abbreviations": {"Cp": "cyclopentadienyl, C5H5"}, "face": "Rh(211)", "about": "Part of a network of reactions for the thermal atomic layer deposition of Rh on itself. The slab was cut from the crystal at rev-vdW-DF2's lattice (a = 3.811 Å), and is 8.4 Å thick, with its lowest 50% of atoms held. It has (111) terraces three atoms wide, between (100) steps. In rev-vdW-DF2's tests of this slab with Cl, CO and an adatom, a finer k-mesh than the energies' moved an energy of adsorption by up to 0.02 eV (1.3%), a wider cell (where the site was the same) by 0.006 eV (0.4%), and more held layers by 0.03 eV (1.7%), where the percentages are of those energies' mean size. The clean slab has no moment in rev-vdW-DF2, but r²SCAN+rVV10 has a magnetic state that is 2 meV an atom lower, which isn't used.", "method": "Plane-wave PAW DFT in our DFT code. rev-vdW-DF2 made the structures and vibrations, from starts that learned potentials proposed, and r²SCAN+rVV10, optB88-vdW and RPBE are single points on those structures. optB88-vdW is close kin to rev-vdW-DF2, so their agreement shows little. RPBE has no dispersion, so it binds large fragments too weakly, to the slab and to each other. A star marks what is adsorbed. Energies are electronic, with no zero-point energy unless they say so. PET-MAD ran with D3 dispersion. The slab is Rh120, with its lowest 60 atoms held, in a cell of 1.78 nm² by 25 Å, with a dipole correction. Its k-mesh is 2×2 shifted for structures and 2×2 shifted for energies, which are extrapolated from a Gaussian smearing of 0.2 eV. Each energy had a search for lower electronic states. rev-vdW-DF2's also tested for a magnet, and the other methods have spin only where it found one. In a bond or a structure the slab's atoms are marked (s) and the layer's (l), and z is from the slab's highest atom under the layer alone. Atoms count as bonded within 1.22 times the sum of their covalent radii plus 0.1 Å, and hollows of different stacking aren't told apart. Wavenumbers are with the slab held still, so by the reduced mass the stretch of a bond to one of its atoms is too low, by up to about half where that atom is much the lighter. The layer is held still too, so the stretch of a heavy atom's bond to one of its light atoms can be several times too low. The layer's copies are spectators, and whatever the equation names is added to them. Every structure has that same count, which stay whole on the slab but are arranged anew, and its energy is taken against the layer alone, as its own search arranged it, which needn't be the lowest way. What is added can squeeze the spectators into the rest of a small cell, which can cost more than on a wide face at this coverage. Only a metal atom that is added, bare or in a complex, may bond to spectators, and not if one of its ligands is their like. Any other bond to one counts as another species, and so as another step. Whether such a layer would form, or last at a process's temperature, isn't tested here. Each reactant and product is at its lowest found, in a cell of its own with the whole layer. But RhCp(CO)2* was sought by landing the free molecule, so a lower form may lie behind a barrier. A path may pass through such a form, and the values still count from the given one.", "the_layer_alone_in_rev-vdW-DF2": {"copies_by_their_bonds": {"C to 1 Rh (×5)": 3}}, "search": "The learned potential PET-MAD began 18 scans and 40 guesses with the bonds half made, tried tops in 80 further arrangements of the spectators, and refined the lowest. A further search put DFT's top on the clean face among the spectators. DFT tried only the lowest few paths, and a lower one may exist. Moves between sites, of the spectators too, are taken to be faster than the step.", "known_errors": ["Against 15 barriers of small molecules on Ru, Rh, Ir and NiAl, derived from measurements (three are those of functionals that match molecular beams, one of them RPBE), the mean absolute error was 0.41 eV (46% of the mean size) in rev-vdW-DF2, 0.50 (55%) in r²SCAN+rVV10, 0.35 (39%) in optB88-vdW and 0.16 (18%) in RPBE. On average rev-vdW-DF2 put the 7 from the gas 0.56 eV (77%) too low, the 5 splittings on the surface 0.29 eV (31%) too low and the 3 recombinations 0.28 eV (22%) too high. In rev-vdW-DF2, 29 differences between them of over 0.2 eV (0.87 on average) were 58% off, and 86% had the right sign. So rev-vdW-DF2 missed our pass mark (0.2 eV and 25%, with differences under 50% off and 85% right in sign). RPBE met it. Trends between faces are barely tested. No measured case had a halogen, a precursor or a large ligand, or was on Mo or a silicide.", "In all 26 whole reactions that were checked against tabulated enthalpies (of metal halides, carbonyls and RuO₄), all four methods put the way from the gaseous precursor to the film too far uphill, by a mean 1.6 to 1.9 eV a molecule (47% to 57% of the mean size). Their spread doesn't show this error, and how it's shared among the steps is unknown.", "That check is of clean faces. Among spectators only two values were checked, water's binding among O on Ru and CO's barrier to burning among O on Rh (with 0.44 of a layer, against the measured 0.5), and the mean absolute error was 0.18 eV (20% of the mean size) in rev-vdW-DF2, 0.33 (37%) in r²SCAN+rVV10, 0.18 (21%) in optB88-vdW and 0.27 (30%) in RPBE. These are too few for a pass.", "A lower arrangement may exist. A fragment that is no step's reactant has seldom had such a start.", "Of 161 random states and tops on covered faces, a search twice as long from another seed found one lower by over 0.1 eV for 29 (18%), by 1.12 eV at most, and only a higher one for 25. It found one for 1 of the 2 that had none.", "In 14 random cases with no spin in the narrower cells, VASP's r²SCAN+rVV10 gave the saddles' heights over their two ends within 0.008 eV of this program's on average (1.0% of their mean size), and 0.04 eV at worst."], "outcome": "The top is a saddle that was converged on DFT's forces, with a negative curvature along its mode. DFT relaxations from its two sides gave the structures before and after it. Those could stop at 0.05 eV/Å, so either may be a shelf and no true minimum. It's the highest point of a path of several stages, not all of which DFT followed. The saddle's mode hardly changes the reacting C–H distance, so it's mainly another motion, such as a turn, a slide or an approach to the slab.", "top_above_the_reactants_eV": {"covered": {"rev-vdW-DF2": 0.64, "r²SCAN+rVV10": 0.63, "optB88-vdW": 0.69, "RPBE": 0.78, "range": "0.15 eV, 22% of their mean size (0.06 eV without RPBE)"}, "clean": {"rev-vdW-DF2": 0.51, "r²SCAN+rVV10": 0.52, "optB88-vdW": 0.56, "RPBE": 0.59}}, "top_above_the_free_molecule_eV": {"covered": {"rev-vdW-DF2": -3.52, "r²SCAN+rVV10": -4.16, "optB88-vdW": -3.31, "RPBE": -0.49, "range": "3.67 eV, 128% of their mean size (0.85 eV without RPBE)", "signs": "agree"}, "clean": {"rev-vdW-DF2": -4.29, "r²SCAN+rVV10": -4.85, "optB88-vdW": -4.08, "RPBE": -1.98}}, "entrance": "PET-MAD pressed the molecule through the layer onto the slab and lifted it off in several ways, and DFT relaxed only the highest point of the lowest one or two, with the height of its centre held and springs that keep its bonds from stretching far, which can raise it. A point whose layer then moved by over 0.8 Å is passed over, so the easiest way in may be lower. It lay 4.5 Å from the slab, and at -0.21 eV against the free molecule in rev-vdW-DF2. So no clear barrier over the gas was seen, but the potential may hide one further in.", "rates": {"about": "By transition-state theory, at kT/h over the highest in free energy of the top and the two sides, with no tunnelling, diffusion or count of equivalent paths. Where two fragments meet, a constant is per site, and is to be multiplied by both coverages. The adsorbate's atoms vibrate harmonically on a rigid slab, with imaginary modes and those under 50 cm⁻¹ raised to that, which understates the entropy of what is loosely bound. They leave out the layer's own vibrations and the entropy of its arrangements. The products apart have no energy here, so no rise to them is counted.", "°C": [200, 300, 400], "forward": {"rev-vdW-DF2_zero_point_change_to_the_top_eV": -0.12, "rev-vdW-DF2_prefactor_over_the_top_at_300_°C_per_s": "1.6e+13", "log10_rate_constant_per_s": {"rev-vdW-DF2": [7.5, 8.6, 9.3], "r²SCAN+rVV10": [7.6, 8.7, 9.4], "optB88-vdW": [7.0, 8.2, 9.0], "RPBE": [6.0, 7.3, 8.3], "range": [1.6, 1.4, 1.1], "range_without_RPBE": [0.6, 0.5, 0.4]}}, "from_the_gas": {"about": "Of an ideal gas that is trapped at every collision, and then either leaves or takes this step, on 15 sites a nm². It assumes a free way to where the path begins, which may be a ready hole in the layer, so the real chance may be orders of magnitude lower.", "collisions_per_site_and_s_at_10_Pa": [5400.0, 4900.0, 4500.0], "log10_chance_per_collision_if_the_way_in_is_free": {"rev-vdW-DF2": [0.0, 0.0, 0.0], "r²SCAN+rVV10": [0.0, 0.0, 0.0], "optB88-vdW": [0.0, 0.0, 0.0], "RPBE": [-0.1, -0.7, -1.4], "range": [0.1, 0.7, 1.4], "range_without_RPBE": [0.0, 0.0, 0.0]}}}, "in_rev-vdW-DF2": {"apart": {"RhCp(CO)2*": "Rh to 5 Rh; C to 1 Rh (×7)", "H*": "H to 2 Rh"}, "along_the_path": {"before": {"eV_against_the_top_on_the_structures_mesh": -0.29, "parting_C2–H3_Å": 2.09, "bonded": "Rh to 5 Rh; C to 1 Rh (×7)"}, "top": {"eV_against_the_top_on_the_structures_mesh": 0.0, "parting_C2–H3_Å": 2.26, "bonded": "Rh to 5 Rh; C to 1 Rh (×7)"}, "after": {"eV_against_the_top_on_the_structures_mesh": -0.41, "parting_C2–H3_Å": 3.69, "bonded": "Rh to 5 Rh; C to 1 Rh (×7); H to 3 Rh"}}, "at_the_top": {"bonds_to_the_slab_Å": {"Rh1–Rh(s)": [2.68, 2.7, 2.73, 2.82, 2.94], "C2–Rh(s)": [2.12], "C4–Rh(s)": [2.22], "C6–Rh(s)": [2.18], "C8–Rh(s)": [2.29], "C10–Rh(s)": [2.17], "C12–Rh(s)": [1.97], "C14–Rh(s)": [1.96]}, "own_bonds_Å": {"Rh1–C2": 2.11, "Rh1–H3": 1.58, "C2–C4": 1.48, "C4–C6": 1.44, "C6–C8": 1.46, "C2–C10": 1.49, "C8–C10": 1.43, "Rh1–C12": 2.02, "C12–O13": 1.19, "Rh1–C14": 2.13, "C14–O15": 1.18}, "bader_charge_e": -0.74, "bader_charges_e": {"Rh1": 0.33, "C2": -0.2, "C4": -0.1, "C6": -0.1, "C8": -0.1, "C10": -0.09, "C12": 0.8, "O13": -1.11, "C14": 0.8, "O15": -1.11}, "work_function_eV": {"the_layer_alone": 4.18, "with_it": 4.39}, "wavenumbers_cm-1": "135i 54 78 93 103 119 149 203 208 245 254 257 284 328 343 353 362 383 403 426 562 586 730 749 755 775 788 817 846 943 988 996 1037 1107 1220 1276 1316 1349 1761 1788 1962 3070 3081 3095 3133", "to_the_nearest_spectators_Å": ["H11–H(l) 2.06", "C12–H(l) 2.60", "O13–H(l) 2.70"], "structure_Å": "Rh1 0.00 0.00 0.94; C2 2.07 0.09 1.36; H3 0.28 1.48 1.42; C4 3.04 -0.98 1.68; H5 2.74 -2.01 1.86; C6 4.28 -0.39 2.13; H7 5.06 -0.91 2.69; C8 4.11 1.06 2.15; H9 4.77 1.72 2.70; C10 2.77 1.35 1.75; H11 2.22 2.23 2.06; C12 -1.72 0.58 1.83; O13 -2.12 0.79 2.92; C14 -0.32 -2.04 1.47; O15 0.15 -2.71 2.32; Rh(s) 0.27 -1.61 -1.51; Rh(s) -0.30 1.07 -1.50; Rh(s) 2.09 0.14 -0.75; Rh(s) -2.49 0.63 0.01; Rh(s) -1.72 -2.07 0.09; Rh(s) 4.47 -0.77 -0.01; Rh(s) 3.96 1.87 0.02; H(l) 3.08 4.05 2.50; H(l) -3.70 -1.07 2.17; H(l) -2.15 3.47 2.59"}}, "doubts": ["Some of these results are doubtful; see the notes after them."], "notes_on_the_results": {"doubts": ["RhCp(CO)2* has a ring that lies on the surface, and holds its Rh by only one carbon, so it's well on the way to splitting.", "RhCp(CO)2* on the clean face is 0.55 eV higher in rev-vdW-DF2 in the lowest pose found with no bond past the usual limit.", "On PET-MAD 20 of 112 starts of RhCp(CO)2* on the clean face broke up, so it may split as it lands. Its state is only the lowest that stayed whole.", "The new bond has already formed in the minimum before this top. DFT didn't follow the way there, so the barrier may be too low."]}, "run_times": ["a search for a fragment's layers with the learned potential PET-MAD (220 atoms): 8,551 s on 16 vCPUs (AMD EPYC).", "anneals by molecular dynamics, and relaxations with a learned potential, and not DFT (150 atoms): 144 s on one shared H100.", "relaxations with a learned potential, and not DFT (150 atoms): 2 s on one shared H100.", "rev-vdW-DF2 relaxation of a slab in our DFT code, 5 runs (150 atoms): 341 to 1,028 s each on 16 vCPUs (AMD EPYC).", "rev-vdW-DF2 single point on a slab in our DFT code, with a search for lower electronic states, 4 runs (150 to 165 atoms): 117 to 549 s each on 16 vCPUs (AMD EPYC, Intel Xeon).", "a search for a fragment's poses with the learned potential PET-MAD (135 atoms): 2,460 s on 16 vCPUs (AMD EPYC).", "a search for a step's saddles with the learned potential PET-MAD, 3 runs (135 to 165 atoms): 534 to 3,819 s each on 16 vCPUs (AMD EPYC, Intel Xeon).", "a search for a fragment's poses among spectators with the learned potential PET-MAD (165 atoms): 2,240 s on 16 vCPUs (Intel Xeon).", "rev-vdW-DF2 search for a saddle and its ends in our DFT code, with the learned potential PET-MAD choosing the steps (165 atoms): 4,542 s on 16 vCPUs (Intel Xeon).", "r²SCAN+rVV10 single point on a slab in our DFT code, with a search for lower electronic states, 2 runs (150 to 165 atoms): 278 to 335 s each on 16 vCPUs (AMD EPYC).", "optB88-vdW single point on a slab in our DFT code, with a search for lower electronic states, 2 runs (150 to 165 atoms): 159 to 198 s each on 16 vCPUs (AMD EPYC, Intel Xeon).", "RPBE single point on a slab in our DFT code, with a search for lower electronic states, 2 runs (150 to 165 atoms): 78 to 105 s each on 16 vCPUs (AMD EPYC).", "rev-vdW-DF2 force constants of an adsorbate by finite differences in our DFT code, 3 runs (165 atoms): 1,455 to 2,154 s each on 16 vCPUs (AMD EPYC)."]}